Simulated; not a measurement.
{"formula": "BaPd2Al", "space_group": "Pmmn", "property": "relaxed structure and formation energy", "method": {"name": "r²SCAN", "program": "dft", "known_error": "On alloys and other crystals with few anions or none in our tests, it missed measured formation enthalpies by 0.05 eV per atom and volumes by 1.5% on average. Its competing phases and elements may have used any of our builds. Put on one zero, their energies agreed within 0.13 meV per atom in nine of ten, but about one magnetic run in fifty ended in another state."}, "notes": ["A learned potential took the relaxation's first steps, and DFT finished it. No distortion of lower symmetry was looked for, except any that an order of spins or orbitals brings, so the crystal may be unstable against one.", "The hull is built from a list of measured and predicted phases of these elements, in the same method. Most of those were relaxed by a learned potential and then loosely by DFT, which in a few left the potential's cell as it was.", "In our tests the cohesive energies of 22 transition metals missed by 0.4 eV per atom on average, and a compound carries its elements' errors in proportion.", "The states at the Fermi level are averaged over about 0.1 eV.", "The formation energy is relative to bcc Ba, fcc Pd (ferromagnetic in r²SCAN, unlike the real metal; the moments lower that metal by about 10 meV per Pd atom) and fcc Al.", "Our list of phases has no other structure of this formula, so none was compared."], "structure": {"origin_choice": 2, "cell": {"a": 4.349, "b": 6.994, "c": 6.288}, "sites": [["Ba", "2a", 0.25, 0.25, 0.1396], ["Pd", "4e", 0.25, 0.0554, 0.6255], ["Al", "2b", 0.25, 0.75, 0.3908]], "relaxed_in": "r²SCAN", "before_relaxation": {"source": "a calculated one from the Open Quantum Materials Database", "space_group": "Pmmn", "origin_choice": 2, "cell": {"a": 4.377, "b": 6.999, "c": 6.291}, "sites": [["Ba", "2a", 0.25, 0.25, 0.1373], ["Pd", "4e", 0.25, 0.0537, 0.6284], ["Al", "2b", 0.25, 0.75, 0.3886]]}}, "values": {"formation_energy_eV_per_atom": -0.766, "energy_above_hull_meV_per_atom": 0, "cohesive_energy_eV_per_atom": 4.22, "band_gap_eV": 0.0, "states_at_fermi_level_per_eV_per_atom": 0.33, "unenhanced_sommerfeld_coefficient_mJ_per_K2_per_mol_of_atoms": 0.77, "density_g_per_cm3": 6.55, "volume_Å3_per_atom": 23.91, "magnetic_order": "none", "dimensions_of_bonding": 3, "is_polar": false, "nearest_neighbours_Å": {"Pd–Al": 2.57, "Ba–Pd": 3.34}, "neighbours": {"Ba": "8 Pd (2 at 3.34, 4 at 3.39 and 2 at 3.51 Å) and 6 Al (2 at 3.67, 2 at 3.84 and 2 at 3.98 Å)", "Pd": "3 Al (2 at 2.57 and 1 at 2.60 Å), 3 Pd (1 at 2.72 and 2 at 2.80 Å) and 4 Ba (1 at 3.34, 2 at 3.39 and 1 at 3.51 Å)", "Al": "6 Pd (4 at 2.57 and 2 at 2.60 Å) and 6 Ba (2 at 3.67, 2 at 3.84 and 2 at 3.98 Å)"}, "lowest_mixture_of_other_formulas": [{"formula": "PdAl", "space_group": "P2_13", "share_of_atoms": 0.5, "formation_energy_eV_per_atom": -0.926, "structure_is_from": "the Materials Project"}, {"formula": "BaPd", "space_group": "P6_3/mmc", "share_of_atoms": 0.5, "formation_energy_eV_per_atom": -0.589, "structure_is_from": "the Materials Project"}], "energy_above_that_mixture_meV_per_atom": -8}, "notes_on_the_results": {"notes": ["The relaxed crystal is itself among the listed phases, one from OQMD.", "No lower state came from starting with parallel spins."]}, "run_times": {"relaxation_and_ground_state": ["The learned potential PET-MAD, first guess at the structure, which DFT may not use (8 atoms): 13 s on 4 vCPUs (Intel Xeon).", "r²SCAN single point, 5 runs (8 atoms): from 8 s (200 k-points, light settings) to 21 s (200 k-points, spin-polarised, light settings) on 4 vCPUs (AMD EPYC), summing to 75 s.", "r²SCAN relaxation, 2 runs (8 atoms, 5 steps): 10 s (192 k-points) and 12 s (480 k-points) on 16 vCPUs (AMD EPYC).", "r²SCAN single point with band energies (8 atoms, 240 k-points, bands at 222 k-points): 9 s on 16 vCPUs (AMD EPYC).", "Together these used 14 vCPU-minutes."]}}